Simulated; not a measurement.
{"what": "the O 1s and N 1s XPS lines at a defect", "defect": "a vacancy of Ti", "place": "in the electrode's outer plane at interface 1", "stack": "amorphous HfO₂ between TiN(001) electrodes", "series": ["XPS lines: The electrode's outermost Ti site at interface 1, in a stack of amorphous HfO₂ between TiN(001) electrodes, by what takes it"], "model": "The clean cell has 289 atoms and an area of 116 Å², with sides of 10.8 and 10.8 Å. It repeats the electrode and the oxide with no vacuum, so it's a shorted capacitor with two interfaces, whose outer planes of metal are 18.8 Å apart. The electrode is 5 atomic planes of rock-salt TiN(001). It has r²SCAN's lattice. The oxide has its exact formula, with no further oxygen for the electrode. So thin a glass lies partly in layers along the electrodes. The learned potential PET-MAD melted the oxide and cooled it over 19 ps to its bulk's density, with springs that kept the electrode whole and the layers from mixing. r²SCAN took the lowest of 3 such stacks, tried 14 local disturbances on it (none of the last round lowered it by over 0.06 eV), and relaxed its atoms and period. It is one model, and a real interface has many structures. A barrier comes from a straight line through the oxide's inner potentials, extended towards the metal, though in a glass they can bend. ", "method": "XPS binding energies by ΔSCF in VASP 6.6.1, with plane waves to 420 eV and PAW potentials, in the meta-GGA r²SCAN, the meta-GGA LAK and the GGA PBEsol, each self-consistent. A binding energy is the total energy with one core electron taken from one atom, less the ground state's, with the atoms held. The valence electrons relax about the hole. The hole is spherical and has no spin, and the other core electrons are frozen, so there are no multiplets, spin–orbit splittings, satellites or widths. The structures were relaxed beforehand in our DFT code's r²SCAN. The runs have the one k-point (¼, ¼, 0), 0.2 eV of Gaussian smearing and no spin. The electron goes to the Fermi level, so the cell stays neutral. The hole's periodic images are removed by this study's own model of a Gaussian charge between grounded plates, with the oxide's calculated optical permittivity. The metal's electrons screen the hole, partly on its own atom, whose gain is counted in the bands within about 1 eV of the Fermi level. Holes are made only in the metal and within about 5.5 Å of it, since in so small a cell a further one and its images can pull the oxide's conduction band down to the Fermi level. The defect has the lowest form that a search found near its site, from starts that were built by rule or proposed by learned potentials. It's named as it was built, and its bonds show what it became. Only a few of the added and near atoms have a hole. Most near ones were picked for a bond to an added atom or for the largest change of their potential in our DFT code, so they aren't typical. The Fermi level sets its charge. Its own images are removed by that model too, with the static permittivity and a charge that is fitted to the far atoms' levels. The PAW files are Hf_sv_GW, N, O and Ti_sv. Where mixing didn't settle, a run went on by direct minimisation, and any error from FEXCP is that first try's.", "known_errors": "Against measurements, this study's HSE06 values (r²SCAN's at metals) were off on average by 0.32 eV (28.4%) in 55 shifts of atoms at interfaces or defects (with the right sign in 50 of the 51 of 0.3 eV or more), 0.33 eV (12.1%) in 16 shifts between layers (with the right sign in 16 of the 16 of 0.3 eV or more) and 0.42 eV (42% of a typical shift of 1 eV) in 38 lines counted from another element's or from a metal's Fermi level. Our marks are 25% with nine right signs in ten for each of the first two groups, and 0.5 eV for the third. By those, the first misses. Without GeO₂'s values, whose miss led us to change Ge's PAW file, the first group was 0.29 eV (26.6%) off, and the first misses. 49 more measured values have no calculated one. A measured peak's assignment to a bonding is itself often inferred, and some were measured on another shell, as Ga's and Ge's 3d. Of the shifts in the first two groups, O's 12 were 0.50 eV (32.1%) off. As a test of the frozen core, HSE06's shifts between gas molecules were set against all-electron ΔSCF in PySCF: O 1s was, on average over 15 shifts, 0.02 eV (1%) off; N 1s was, on average over 5 shifts, 0.07 eV (2%) off. The oxide's binding energies include this model's interface dipole, and are probably too high: against 18 measurements, such stacks' barriers for electrons in our DFT code's HSE06 were 0.8 eV off on average (25%) with oxidised interfaces and 1.3 eV (42%) with stoichiometric ones, mostly too low. In r²SCAN, in two stacks on Ru, a 4 × 4 mesh of k-points lowered the metal's line by 0.12 to 0.13 eV, which can be most of a metal atom's shift, and six of the oxide's by up to 0.06 eV (6% of a shift of 1 eV). In four stacks, twice the area moved eight of the oxide's lines by −0.07 to +0.12 eV. It raised most those whose hole draws part of an electron into the oxide, as happens where the barrier is low. ", "conventions": "A shift is positive where the binding energy is higher, and counts from a layer's mean line in the clean stack: O 1s from that of the amorphous HfO₂ and N 1s from that of the electrode. A mean line is that of the layer's regular inner atoms, with their mean initial state and the mean screening of up to three of them. In the oxide they are those 3 to 5.5 Å from the metal, which screens them more than it would a thick film, and so unevenly that this zero is uncertain by a few tenths of an eV. A shift's initial-state part is that of the core's Kohn–Sham level in the ground state, and its final-state part is the rest, which comes from how the hole is screened. Each binding energy is calculated as a difference from the same line in a gas, and put on an absolute scale by the measured O 1s at 539.9 eV in H₂O (as given in Huang, J. Chem. Theory Comput., 20, 7990, 2024) and N 1s at 405.56 eV in NH₃ (as given in Huang, J. Chem. Theory Comput., 20, 7990, 2024). A shift uses no measured value. Bader charges are our DFT code's, in r²SCAN, without the hole. Atoms keep their numbers in the clean stack. A depth counts from the plane that divides two layers, which an interface's own atoms can lie on either side of. Added atoms follow the last. A change is an atom's binding energy with the defect, less its own in the clean stack. Places in Å count from the defect's centre, with z across the layers.", "mean_lines_of_the_clean_stack": [{"line": "N 1s", "layer": "electrode", "inner_atoms": 13, "of_which_a_hole_counts_in_the_mean": 1, "shift_eV": "the zero", "N 1s binding energy from the Fermi level, eV": {"r²SCAN": 397.13, "LAK": 397.06, "PBEsol": 397.36}, "standard_deviation_of_their_initial_state_shifts_in_PBEsol_eV": 0.05}, {"line": "O 1s", "layer": "amorphous HfO₂", "inner_atoms": 30, "of_which_a_hole_counts_in_the_mean": 3, "shift_eV": "the zero", "O 1s binding energy from the Fermi level, eV": {"r²SCAN": 531.38, "LAK": 531.43, "PBEsol": 531.34}, "standard_deviation_of_their_initial_state_shifts_in_PBEsol_eV": 0.25, "part of the line that is screening by the other layers, in the continuum model, eV": -0.3}], "the_same_atoms_in_the_clean_stack": [{"atom": "O184", "place": "2.1 Å into the amorphous HfO₂ from the electrode's outer plane at interface 1", "bonds_angstrom": {"Hf258": 1.994, "Hf266": 2.106, "Ti126": 2.107}, "bond_angles_degrees": [99, 120, 141], "bader_charge": -1.34, "O 1s shift, eV": {"r²SCAN": -0.67, "LAK": -0.67, "PBEsol": -0.64}, "parts_of_PBEsol's_shift_eV": {"initial_state": -0.48, "final_state": -0.16}, "O 1s binding energy from the Fermi level, eV": {"r²SCAN": 530.7, "LAK": 530.76, "PBEsol": 530.7}, "its_gain_of_electrons_with_the_hole_in_r²SCAN": 0.0}, {"atom": "N114", "place": "in the electrode's outer plane at interface 1", "bonds_angstrom": {"Ti119": 2.066, "Ti125": 2.084, "Ti118": 2.121, "Ti96": 2.156, "Ti126": 2.164, "Hf266": 2.195}, "bader_charge": -1.88, "N 1s shift, eV": {"r²SCAN": 0.36, "LAK": 0.36, "PBEsol": 0.32}, "parts_of_PBEsol's_shift_eV": {"initial_state": 0.17, "final_state": 0.15}, "N 1s binding energy from the Fermi level, eV": {"r²SCAN": 397.48, "LAK": 397.42, "PBEsol": 397.68}}, {"atom": "N106", "place": "in the electrode's outer plane at interface 1", "bonds_angstrom": {"Ti116": 2.051, "Ti109": 2.067, "Ti126": 2.071, "Ti86": 2.098, "Ti117": 2.144}, "bader_charge": -1.7, "N 1s shift, eV": {"r²SCAN": -0.46, "LAK": -0.47, "PBEsol": -0.46}, "parts_of_PBEsol's_shift_eV": {"initial_state": -0.41, "final_state": -0.05}, "N 1s binding energy from the Fermi level, eV": {"r²SCAN": 396.66, "LAK": 396.59, "PBEsol": 396.9}}], "with_the_defect": [{"place": "in the electrode's outer plane at interface 1", "atoms_with_a_hole": [{"atom": "O184", "which": "2.3 Å from the defect's centre", "place": "2.3 Å into the amorphous HfO₂ from the electrode's outer plane at interface 1", "bonds_angstrom": {"Hf258": 1.901, "Hf266": 1.971}, "bond_angles_degrees": [132], "bader_charge": -1.25, "O 1s shift, eV": {"r²SCAN": -1.32, "LAK": -1.31, "PBEsol": -1.27}, "parts_of_PBEsol's_shift_eV": {"initial_state": -1.29, "final_state": 0.02}, "O 1s binding energy from the Fermi level, eV": {"r²SCAN": 530.06, "LAK": 530.12, "PBEsol": 530.08}, "its_gain_of_electrons_with_the_hole_in_r²SCAN": 0.0, "change_eV": {"r²SCAN": -0.65, "LAK": -0.64, "PBEsol": -0.63}, "parts_of_PBEsol's_change_eV": {"initial_state": -0.81, "final_state": 0.18}}, {"atom": "N114", "which": "2.2 Å from the defect's centre", "place": "in the electrode's outer plane at interface 1", "bonds_angstrom": {"Ti119": 2.049, "Ti125": 2.052, "Ti118": 2.091, "Ti96": 2.119, "Hf266": 2.167}, "bader_charge": -1.74, "N 1s shift, eV": {"r²SCAN": -0.38, "LAK": -0.38, "PBEsol": -0.4}, "parts_of_PBEsol's_shift_eV": {"initial_state": -0.5, "final_state": 0.1}, "N 1s binding energy from the Fermi level, eV": {"r²SCAN": 396.75, "LAK": 396.68, "PBEsol": 396.96}, "change_eV": {"r²SCAN": -0.74, "LAK": -0.74, "PBEsol": -0.72}, "parts_of_PBEsol's_change_eV": {"initial_state": -0.67, "final_state": -0.05}}, {"atom": "N106", "which": "2.2 Å from the defect's centre", "place": "in the electrode's outer plane at interface 1", "bonds_angstrom": {"Ti109": 1.982, "Ti116": 1.988, "Ti86": 2.021, "Ti117": 2.088}, "bader_charge": -1.54, "N 1s shift, eV": {"r²SCAN": -1.14, "LAK": -1.16, "PBEsol": -1.14}, "parts_of_PBEsol's_shift_eV": {"initial_state": -1.03, "final_state": -0.11}, "N 1s binding energy from the Fermi level, eV": {"r²SCAN": 395.98, "LAK": 395.9, "PBEsol": 396.22}, "change_eV": {"r²SCAN": -0.68, "LAK": -0.69, "PBEsol": -0.68}, "parts_of_PBEsol's_change_eV": {"initial_state": -0.63, "final_state": -0.05}}], "near_atoms_angstrom": {"N106": [-2.13, -0.45, -0.12], "N114": [2.17, 0.46, -0.01], "N115": [-0.37, 2.19, -0.11], "N122": [0.45, -2.18, -0.11], "N92": [0.04, 0.0, -2.27], "O184": [0.17, 0.48, 2.28], "Ti109": [-2.25, 1.53, -0.04], "Ti116": [-1.56, -2.34, 0.04], "Ti125": [2.46, -1.57, -0.11], "Ti86": [-1.96, -0.42, -2.13], "Ti119": [1.67, 2.44, -0.21], "Ti102": [0.44, -2.02, -2.13], "Ti97": [-0.37, 2.01, -2.16], "Ti96": [2.07, 0.39, -2.12], "Hf266": [2.14, 0.46, 2.16], "O144": [2.49, -1.53, 2.05], "N79": [-2.42, 1.64, -2.11]}, "PBEsol's initial-state changes of the near atoms' lines, with no hole, eV": {"N106 1s": -0.63, "N114 1s": -0.67, "N115 1s": -0.53, "N122 1s": -0.58, "N92 1s": -0.56, "O184 1s": -0.81, "Ti109 2p": 0.2, "Ti116 2p": 0.15, "Ti125 2p": 0.04, "Ti86 2p": 0.01, "Ti119 2p": 0.03, "Ti102 2p": -0.02, "Ti97 2p": 0.03, "Ti96 2p": 0.04, "Hf266 4f": -0.37, "O144 1s": -0.12, "N79 1s": -0.04}}], "agreement_of_the_functionals_on_the_changes": {"margin": 0.1, "all methods": {"on_each_atom's_sign": {"agree": 3, "disagree": 0}, "on_each_pair's_order": {"agree": 0, "disagree": 0, "too_close_to_tell": 3}}, "LAK against r²SCAN": {"on_each_atom's_sign": {"agree": 3, "disagree": 0}, "on_each_pair's_order": {"agree": 0, "disagree": 0, "too_close_to_tell": 3}, "mean_difference": 0.0, "mean_absolute_difference_as_percent_of_the_mean_size": 1.0, "mean_absolute_difference_in_changes_between_atoms_as_percent_of_their_mean_size": null}, "PBEsol against r²SCAN": {"on_each_atom's_sign": {"agree": 3, "disagree": 0}, "on_each_pair's_order": {"agree": 0, "disagree": 0, "too_close_to_tell": 3}, "mean_difference": 0.0133, "mean_absolute_difference_as_percent_of_the_mean_size": 1.9, "mean_absolute_difference_in_changes_between_atoms_as_percent_of_their_mean_size": null}}, "median minutes for one hole on 32 CPUs, with each functional starting from the last one's orbitals": {"PBEsol": 13.5, "r²SCAN": 8.9, "LAK": 9.3}, "run_times": ["single points of the ground state in VASP, in PBEsol, then r²SCAN, then LAK, 2 runs (288 to 289 atoms): 1,468 to 2,093 s each on 32 vCPUs (AMD EPYC, Intel Xeon).", "single points with a core hole in VASP, in PBEsol, then r²SCAN, then LAK, 10 runs (288 to 289 atoms): 1,308 to 4,070 s each on 32 vCPUs (AMD EPYC, Intel Xeon)."]}